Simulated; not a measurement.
{"property": "XPS core-level shifts at a defect", "host": "monoclinic HfO₂", "formula": "HfO2", "space_group": "P2_1/c", "defect": "Sc on a site of Hf next to Y on a site of Hf", "symbol": "Sc_Hf–Y_Hf(0)", "charge": 0, "series": ["Core-level shifts of Sc in monoclinic HfO₂", "Core-level shifts of Y in monoclinic HfO₂", "Core-level shifts of the host's atoms around a guest on a site of Hf next to Y on a site of Hf in monoclinic HfO₂"], "method": "Every value is calculated by DFT, and not measured, in the plane-wave PAW program VASP 6.6.1. The cell has 144 sites, on a lattice from r²SCAN in our DFT code, with one mean-value k-point, a cutoff of 410 eV and the PAW files Hf_sv_GW, O, Sc_sv and Y_sv. The start is the lowest state of this charge in an earlier search of many sites, shapes and spins, in r²SCAN and HSE06. Its relaxation is in the meta-GGA r²SCAN, as a closed shell. That state's bonds, charges and core levels are used to choose at most three atoms, within 5.5 Å of the defect. On that structure, r²SCAN, the screened hybrid HSE06 and the GGA PBEsol give each one's binding energy as the difference of two total energies (ΔSCF), without and with a whole core hole. Its electron leaves the cell, the valence electrons relax, and the atoms and the other core electrons are held. The hole has no spin, and there is no spin–orbit coupling. Such an energy holds a constant of the PAW file, so only its shift is given, from a reference in the same supercell. Our own code aligns each cell with the perfect one by its far atoms' core levels, and takes out the potential of a charged defect's images, as Kumagai and Oba's point charges (Phys. Rev. B 89, 195205) in the crystal's calculated static permittivity. Bader charges are from critic2, with the smooth valence density summed in the whole density's basins, so they can differ from all-electron ones. The warm-ups start from neutral atoms' density, which in a charged cell draws a harmless warning from VASP's mixer (BRMIX).", "definitions": "A positive shift is to a higher binding energy. It's that between two peaks of one sample, with one Fermi level, in the limit of few defects. A defect that moves the Fermi level also moves all the peaks together, which isn't counted. A charged defect's own potential is counted, with no screening by free carriers or by a nearby defect of the other sign. The initial-state part is from the Kohn–Sham core level in the ground state, and the screening part is the rest, which is negative where the electrons screen the hole better than at the reference. The final state is the one that an SCF with a closed shell reached, and there are no satellites, widths or intensities. Few atoms lie beside a dilute defect, so a shift doesn't show that its peak could be seen. A small v is a vacancy.", "lab_check": "This method missed its lab check, whose mark was a mean miss of 25%. On 36 shifts of a host's atom with one or two known bonds changed, r²SCAN's mean miss was 0.63 eV, or 56% of the measured shifts' mean size (59% in HSE06 and 52% in PBEsol). Of the 34 that were measured at 0.3 eV or more, it gave 33 the right sign and 1 almost no shift, but it gave the smaller shift of Si–H in silicon the wrong sign. All are lines of O, C, Si, Ge or As, so no metal's line was checked, and none was measured at a lone defect in a bulk crystal. They are of the same bond at a surface, at an interface or in a film, where its strain, screening and charge differ. Our shift was too large in 13 of the 14 where our defect was charged (mostly O–H), and too small in 15 of the 22 where it was neutral. On 6 shifts between two forms of a guest, mostly in heavily doped or implanted samples, r²SCAN's mean miss was 2.55 eV (89%), with every sign right. Most of that miss is from two shifts in SiO₂ between forms of opposite charge, which it made about 2.5 times too large.", "known_error": "In our tests in r²SCAN, a cell about twice as large moved 35 shifts at 16 charged defects by a mean 0.02 eV (1.5% of their mean size) and at most 0.08, and 12 shifts at 6 neutral ones by a mean 0.04 eV (6%) and at most 0.15, at a deep defect in silicon. A cutoff of 600 eV with harder PAW files for the light elements moved 20 shifts by a mean 0.01 eV (0.7%). Like atoms' core levels in the perfect cells differ by up to 0.04 eV, and mostly by under 0.01, so a shift of under 0.1 eV means little. Searching 61 defects again, with three times the random moves, found a lower state at 7 of their 183 stable charges (4%).", "lines": [{"line": "Sc 2p", "atom": "Sc1", "which": "the defect's own Sc", "neighbours_in_r²SCAN": "7 O at 2.06 to 2.29 Å", "Bader_charge_in_r²SCAN_e": 2.09, "against": "the line of Sc_Hf(-1) in the same crystal", "shift_eV": {"r²SCAN": 0.27, "HSE06": 0.31, "PBEsol": 0.24}, "agreement_between_methods": "The three methods agree on the sign. They span 0.07 eV, or 26% of their mean size.", "parts_in_r²SCAN_eV": {"initial_state": 0.29, "screening": -0.02}, "alignment_and_images_included_in_r²SCAN_eV": 0.15, "reference_sites_in_r²SCAN": [{"neighbours": "7 O at 2.06 to 2.32 Å", "Bader_charge_e": 2.11}]}, {"line": "Y 3d", "atom": "Y2", "which": "the defect's own Y", "neighbours_in_r²SCAN": "7 O at 2.17 to 2.36 Å", "Bader_charge_in_r²SCAN_e": 2.24, "against": "the line of Y_Hf(-1) in the same crystal", "shift_eV": {"r²SCAN": 0.37, "HSE06": 0.38, "PBEsol": 0.35}, "agreement_between_methods": "The three methods agree on the sign. They span 0.03 eV, or 8% of their mean size.", "parts_in_r²SCAN_eV": {"initial_state": 0.37, "screening": 0.0}, "alignment_and_images_included_in_r²SCAN_eV": 0.13, "reference_sites_in_r²SCAN": [{"neighbours": "7 O at 2.16 to 2.35 Å", "Bader_charge_e": 2.23}]}, {"line": "O 1s", "atom": "O5", "which": "the O whose bonds the defect changes most, or one of several such, which is on or near a site of its own, 2.1 Å from the nearest part of the defect", "neighbours_in_r²SCAN": "1 O at 1.49 Å, 1 Sc at 2.11 Å and 1 Hf at 2.21 Å", "Bader_charge_in_r²SCAN_e": -0.71, "against": "the line of O on the same kind of site in the perfect crystal", "note": "With the hole the lowest empty level lies only 0.18 eV in PBEsol above the highest filled one, at this k-point, and the far atoms feel only part of the charge that they do of a hole in the perfect crystal (75% in PBEsol). So some charge may have fallen towards that hole, or another final state may lie close by, and this shift is less sure.", "shift_eV": {"r²SCAN": 2.45, "HSE06": 2.62, "PBEsol": 2.28}, "shift_from_the_mean_line_of_all_its_sites_eV": {"r²SCAN": 2.21, "HSE06": 2.36, "PBEsol": 2.04}, "agreement_between_methods": "The three methods agree on the sign. They span 0.34 eV, or 14% of their mean size.", "parts_in_r²SCAN_eV": {"initial_state": 2.42, "screening": 0.03}, "alignment_and_images_included_in_r²SCAN_eV": -0.1, "reference_sites_in_r²SCAN": [{"share": 0.5, "neighbours": "4 Hf at 2.14 to 2.25 Å", "Bader_charge_e": -1.35, "shift_from_the_mean_eV": 0.24}, {"is_this_atom's": true, "share": 0.5, "neighbours": "3 Hf at 2.04 to 2.14 Å", "Bader_charge_e": -1.29, "shift_from_the_mean_eV": -0.24}]}], "structure_in_r²SCAN": {"shape": "One Sc lies on a 7-fold site of Hf, with 7 O at 2.06 to 2.29 Å. One Y lies on a 7-fold site of Hf, with 7 O at 2.17 to 2.36 Å. Those two atoms are 3.45 Å apart. Of the host's other atoms, these have drawn together: O–O from 2.79 to 1.49 Å. Of the host's other atoms, these have drawn apart: Hf–O from 2.14 to 3.10 Å.", "largest_force_eV_per_Å": 0.03, "triplet_above_the_closed_shell_at_this_structure_and_k_point_eV": 3.33, "nearest_and_most_shifted_atoms": {"columns": "atom, x, y and z (Å from the defect's middle), Bader charge (e), and initial-state shift (eV; Hf 4f, O 1s, Sc 2p and Y 3d) from its own site in the perfect crystal, or for one of the defect's own atoms from its reference", "rows": ["Sc1 1.046 -1.359 0.205 +2.09 +0.29", "Y2 -1.046 1.359 -0.205 +2.24 +0.37", "O3 2.866 -2.275 0.517 -1.30 -0.12", "O4 0.419 -2.721 -1.228 -1.34 -0.15", "O5 2.243 0.369 0.386 -0.71 +2.42", "O6 0.007 -2.769 1.421 -1.35 -0.06", "O7 -2.888 0.275 -0.571 -1.31 -0.36", "O8 -0.339 -0.142 1.351 -1.37 -0.36", "O9 -2.302 3.011 0.524 -1.30 -0.46", "O10 0.232 -0.172 -1.465 -1.36 -0.01", "O11 -1.860 2.106 -2.210 -1.30 -0.29", "O12 2.182 -0.143 1.779 -0.74 +2.65", "O13 0.582 2.591 -1.288 -1.36 -0.20", "O14 0.085 2.550 1.459 -1.36 -0.17", "Hf15 -1.128 -3.774 -0.221 +2.65 -0.09", "Hf16 -3.553 0.991 -2.409 +2.65 -0.14", "O17 0.876 2.474 -3.884 -1.33 +0.26", "O18 3.236 1.965 -1.995 -1.31 +0.26"]}, "references": {"Sc_Hf(-1)": "One Sc lies on a 7-fold site of Hf, with 7 O at 2.06 to 2.32 Å.", "Y_Hf(-1)": "One Y lies on a 7-fold site of Hf, with 7 O at 2.16 to 2.35 Å."}, "primitive_cell_Å": ["5.1136 0.0000 -0.0068", "0.0000 5.1816 0.0000", "-0.8647 0.0000 5.2237"], "supercell_matrix": [[-1, 2, -1], [1, 2, 1], [2, -1, -1]], "nearest_image_Å": 12.4}, "run_times": ["r²SCAN relaxation in VASP, with core levels and a triplet's single point, 3 runs (144 atoms): 692 to 980 s each on 16 vCPUs (AMD EPYC, Intel Xeon).", "r²SCAN relaxation of the perfect cell in VASP, with core levels and Bader charges (144 atoms): 341 s on 16 vCPUs (AMD EPYC).", "r²SCAN single point in VASP, and its Bader charges in critic2, 4 runs (144 atoms): 252 to 305 s each on 16 vCPUs (AMD EPYC, Intel Xeon).", "r²SCAN single points without a core hole and with each, in VASP, from a semilocal warm-up, 4 runs (144 atoms): 554 to 4,684 s each on 16 vCPUs (AMD EPYC).", "HSE06 single point without a core hole, in VASP, from a semilocal warm-up, 4 runs (144 atoms): 1,096 to 1,991 s each on 16 vCPUs (AMD EPYC, Intel Xeon).", "HSE06 single point with a core hole, in VASP, from a semilocal warm-up, 7 runs (144 atoms): 1,254 to 2,335 s each on 16 vCPUs (AMD EPYC, Intel Xeon).", "PBEsol single points without a core hole and with each, in VASP, from a semilocal warm-up, 4 runs (144 atoms): 549 to 1,009 s each on 16 vCPUs (AMD EPYC, Intel Xeon).", "PBEsol single point without a core hole, in VASP, from a semilocal warm-up (144 atoms): 222 s on 16 vCPUs (AMD EPYC)."]}